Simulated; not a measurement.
{"series": "The ions of ZrH2Clₙ, in the gas", "what_changes": "the number of Cl ligands, n", "about": "These values are gathered from the members' own records, and the series may have further members that aren't given here. A pair of members is compared in the methods that have both. The methods disagree on it if two put it in opposite orders, each by more than any stated margin, and it's otherwise too close to tell if one is within that margin. Signs are counted likewise. A percentage is null where the mean size is within the margin. Agreement between methods doesn't show that they're right.", "quantities": [{"quantity": "the vertical ionisation energy, in eV", "methods_and_checks": ["Single points in PySCF, in a triple-zeta basis with diffuse functions (quadruple zeta for CCSD(T)), on ωB97X-D3(BJ) structures, with a shared spin–orbit shift and, unless the value is vertical, zero-point energy. A member may never have been made. The check that follows covers only the members that are marked as within it. On 24 measured vertical ionisation energies of transition metals' compounds (d⁰ and d¹⁰ halides and oxides, metallocenes and two carbonyls), ωB97M-V is off by a mean of 0.22 eV (2.3%), which passes the limit of 5% that was set beforehand, as do its trends."], "members": [{"member": "ZrH2", "ωB97M-V": 6.93, "PBE0-D3(BJ)": 7.09, "r²SCAN-D4": 7.21, "B2GP-PLYP-D3(BJ)": 7.02, "CCSD(T)": 7.02}, {"member": "ZrH2Cl", "note": "ZrH2Cl keeps 1 imaginary mode, of up to 67i cm⁻¹, which pushing the atoms that way didn't remove.", "ωB97M-V": 7.89, "PBE0-D3(BJ)": 7.9, "r²SCAN-D4": 7.89, "B2GP-PLYP-D3(BJ)": 7.92, "CCSD(T)": 7.91}, {"member": "ZrH2Cl2", "ωB97M-V": 11.26, "PBE0-D3(BJ)": 10.92, "r²SCAN-D4": 10.72, "B2GP-PLYP-D3(BJ)": 11.1, "CCSD(T)": 11.19}], "agreement": {"margin": 0.05, "all methods": {"on_each_member's_sign": {"agree": 3, "disagree": 0}, "on_each_pair's_order": {"agree": 3, "disagree": 0}}, "PBE0-D3(BJ) against ωB97M-V": {"on_each_member's_sign": {"agree": 3, "disagree": 0}, "on_each_pair's_order": {"agree": 3, "disagree": 0}, "mean_difference": -0.0567, "mean_absolute_difference_as_percent_of_the_mean_size": 2.0, "mean_absolute_difference_in_changes_between_members_as_percent_of_their_mean_size": 11.5}, "r²SCAN-D4 against ωB97M-V": {"on_each_member's_sign": {"agree": 3, "disagree": 0}, "on_each_pair's_order": {"agree": 3, "disagree": 0}, "mean_difference": -0.0867, "mean_absolute_difference_as_percent_of_the_mean_size": 3.1, "mean_absolute_difference_in_changes_between_members_as_percent_of_their_mean_size": 18.9}, "B2GP-PLYP-D3(BJ) against ωB97M-V": {"on_each_member's_sign": {"agree": 3, "disagree": 0}, "on_each_pair's_order": {"agree": 3, "disagree": 0}, "mean_difference": -0.0133, "mean_absolute_difference_as_percent_of_the_mean_size": 1.1, "mean_absolute_difference_in_changes_between_members_as_percent_of_their_mean_size": 5.8}, "CCSD(T) against ωB97M-V": {"on_each_member's_sign": {"agree": 3, "disagree": 0}, "on_each_pair's_order": {"agree": 3, "disagree": 0}, "mean_difference": 0.0133, "mean_absolute_difference_as_percent_of_the_mean_size": 0.7, "mean_absolute_difference_in_changes_between_members_as_percent_of_their_mean_size": 3.7}}}, {"quantity": "the adiabatic ionisation energy, in eV", "methods_and_checks": ["Single points in PySCF, in a triple-zeta basis with diffuse functions (quadruple zeta for CCSD(T)), on ωB97X-D3(BJ) structures, with a shared spin–orbit shift and, unless the value is vertical, zero-point energy. A member may never have been made. Each ion has the lowest form that any start reached. Other isomers weren't searched for, and may lie lower. The check that follows covers only the members that are marked as within it. On 23 measured adiabatic ionisation energies of transition metals' compounds (small oxides, carbonyls, Cp compounds and three monofluorides), ωB97M-V is off by a mean of 0.22 eV (2.9%), which passes the limit of 5% that was set beforehand, as do its trends."], "members": [{"member": "ZrH2", "ωB97M-V": 6.87, "PBE0-D3(BJ)": 7.03, "r²SCAN-D4": 7.15, "B2GP-PLYP-D3(BJ)": 6.96, "CCSD(T)": 6.97}, {"member": "ZrH2Cl", "note": "ZrH2Cl keeps 1 imaginary mode, of up to 67i cm⁻¹, which pushing the atoms that way didn't remove.", "ωB97M-V": 7.49, "PBE0-D3(BJ)": 7.48, "r²SCAN-D4": 7.48, "B2GP-PLYP-D3(BJ)": 7.49, "CCSD(T)": 7.49}, {"member": "ZrH2Cl2", "note": "ZrH2Cl2⁺ has 1 new H–H contact at a bonding distance (0.78 Å). So this value isn't comparable with an intact ion's.", "ωB97M-V": 8.42, "PBE0-D3(BJ)": 8.31, "r²SCAN-D4": 8.3, "B2GP-PLYP-D3(BJ)": 8.38, "CCSD(T)": 8.48}], "agreement": {"margin": 0.05, "all methods": {"on_each_member's_sign": {"agree": 3, "disagree": 0}, "on_each_pair's_order": {"agree": 3, "disagree": 0}}, "PBE0-D3(BJ) against ωB97M-V": {"on_each_member's_sign": {"agree": 3, "disagree": 0}, "on_each_pair's_order": {"agree": 3, "disagree": 0}, "mean_difference": 0.0133, "mean_absolute_difference_as_percent_of_the_mean_size": 1.2, "mean_absolute_difference_in_changes_between_members_as_percent_of_their_mean_size": 17.4}, "r²SCAN-D4 against ωB97M-V": {"on_each_member's_sign": {"agree": 3, "disagree": 0}, "on_each_pair's_order": {"agree": 3, "disagree": 0}, "mean_difference": 0.05, "mean_absolute_difference_as_percent_of_the_mean_size": 1.8, "mean_absolute_difference_in_changes_between_members_as_percent_of_their_mean_size": 25.8}, "B2GP-PLYP-D3(BJ) against ωB97M-V": {"on_each_member's_sign": {"agree": 3, "disagree": 0}, "on_each_pair's_order": {"agree": 3, "disagree": 0}, "mean_difference": 0.0167, "mean_absolute_difference_as_percent_of_the_mean_size": 0.6, "mean_absolute_difference_in_changes_between_members_as_percent_of_their_mean_size": 8.4}, "CCSD(T) against ωB97M-V": {"on_each_member's_sign": {"agree": 3, "disagree": 0}, "on_each_pair's_order": {"agree": 3, "disagree": 0}, "mean_difference": 0.0533, "mean_absolute_difference_as_percent_of_the_mean_size": 0.7, "mean_absolute_difference_in_changes_between_members_as_percent_of_their_mean_size": 6.5}}}, {"quantity": "the adiabatic electron affinity, in eV", "methods_and_checks": ["Single points in PySCF, in a triple-zeta basis with diffuse functions (quadruple zeta for CCSD(T)), on ωB97X-D3(BJ) structures, with a shared spin–orbit shift and, unless the value is vertical, zero-point energy. A member may never have been made. Each ion has the lowest form that any start reached. Other isomers weren't searched for, and may lie lower. The check that follows covers only the members that are marked as within it. On 36 measured adiabatic electron affinities of transition metals' compounds (mostly oxides and carbonyls, with only two halides), ωB97M-V is off by a mean of 0.20 eV (9.8%), which passes the limit of 12% that was set beforehand, as do its trends."], "members": [{"member": "ZrH2", "note": "It's within the check. In the reference determinant of B2GP-PLYP-D3(BJ), ZrH2⁻ is a mixture of spins (⟨S²⟩ is 1.32, against 0.75 for a pure doublet), which makes B2GP-PLYP-D3(BJ) less sure.", "ωB97M-V": 0.7, "PBE0-D3(BJ)": 0.61, "r²SCAN-D4": 0.63, "B2GP-PLYP-D3(BJ)": 0.58, "CCSD(T)": 0.86}, {"member": "ZrH2Cl", "note": "ZrH2Cl keeps 1 imaginary mode, of up to 67i cm⁻¹, which pushing the atoms that way didn't remove. The singlet of ZrH2Cl⁻ lies too close to its triplet to be sure of its spin.", "ωB97M-V": 1.06, "PBE0-D3(BJ)": 1.11, "r²SCAN-D4": 1.14, "B2GP-PLYP-D3(BJ)": 0.97, "CCSD(T)": 1.03}, {"member": "ZrH2Cl2", "ωB97M-V": 1.45, "PBE0-D3(BJ)": 1.39, "r²SCAN-D4": 1.37, "B2GP-PLYP-D3(BJ)": 1.32, "CCSD(T)": 1.38}], "agreement": {"margin": 0.05, "all methods": {"on_each_member's_sign": {"agree": 3, "disagree": 0}, "on_each_pair's_order": {"agree": 3, "disagree": 0}}, "PBE0-D3(BJ) against ωB97M-V": {"on_each_member's_sign": {"agree": 3, "disagree": 0}, "on_each_pair's_order": {"agree": 3, "disagree": 0}, "mean_difference": -0.0333, "mean_absolute_difference_as_percent_of_the_mean_size": 6.2, "mean_absolute_difference_in_changes_between_members_as_percent_of_their_mean_size": 18.7}, "r²SCAN-D4 against ωB97M-V": {"on_each_member's_sign": {"agree": 3, "disagree": 0}, "on_each_pair's_order": {"agree": 3, "disagree": 0}, "mean_difference": -0.0233, "mean_absolute_difference_as_percent_of_the_mean_size": 7.2, "mean_absolute_difference_in_changes_between_members_as_percent_of_their_mean_size": 21.3}, "B2GP-PLYP-D3(BJ) against ωB97M-V": {"on_each_member's_sign": {"agree": 3, "disagree": 0}, "on_each_pair's_order": {"agree": 3, "disagree": 0}, "mean_difference": -0.113, "mean_absolute_difference_as_percent_of_the_mean_size": 10.6, "mean_absolute_difference_in_changes_between_members_as_percent_of_their_mean_size": 5.3}, "CCSD(T) against ωB97M-V": {"on_each_member's_sign": {"agree": 3, "disagree": 0}, "on_each_pair's_order": {"agree": 3, "disagree": 0}, "mean_difference": 0.02, "mean_absolute_difference_as_percent_of_the_mean_size": 8.1, "mean_absolute_difference_in_changes_between_members_as_percent_of_their_mean_size": 30.7}}}, {"quantity": "the peak of the total cross section for ionisation by electrons, in Å²", "methods_and_checks": ["The binary-encounter-Bethe (BEB) model, on PySCF's Hartree–Fock orbitals with its threshold moved to DFT's ionisation energy, or on G₀W₀'s levels from ωB97X-D3(BJ). Both have core potentials beyond Ne. On 1 measured peak cross section of a transition metal's compound, BEB on Hartree–Fock's levels is off by 0.30 Å² (2.0%), but that is too few to judge."], "members": [{"member": "ZrH2", "BEB on Hartree–Fock's levels": 7.0, "BEB on G₀W₀'s levels": 7.71}, {"member": "ZrH2Cl", "note": "ZrH2Cl keeps 1 imaginary mode, of up to 67i cm⁻¹, which pushing the atoms that way didn't remove.", "BEB on Hartree–Fock's levels": 8.87, "BEB on G₀W₀'s levels": 9.74}, {"member": "ZrH2Cl2", "BEB on Hartree–Fock's levels": 10.9, "BEB on G₀W₀'s levels": 12.1}], "agreement": {"BEB on G₀W₀'s levels against BEB on Hartree–Fock's levels": {"on_each_member's_sign": {"agree": 3, "disagree": 0}, "on_each_pair's_order": {"agree": 3, "disagree": 0}, "mean_difference": 0.927, "mean_absolute_difference_as_percent_of_the_mean_size": 10.4, "mean_absolute_difference_in_changes_between_members_as_percent_of_their_mean_size": 12.6}}}, {"quantity": "the mean static electronic polarisability, in Å³", "methods_and_checks": ["ωB97M-V without its VV10 term, in PySCF, with all electrons in x2c-TZVPPall and diffuse functions. The polarisability is the electronic part alone, from the dipole in small static fields. The check that follows covers only the members that are marked as within it. On 16 measured polarisabilities (of hydrides, halides, three metallocenes and OsO4), ωB97M-V is off by a mean of 0.31 Å³ (3.6%), which passes the limit of 6% that was set beforehand, as do its trends."], "members": [{"member": "ZrH2", "ωB97M-V": 12.6}, {"member": "ZrH2Cl", "note": "ZrH2Cl keeps 1 imaginary mode, of up to 67i cm⁻¹, which pushing the atoms that way didn't remove.", "ωB97M-V": 10.3}, {"member": "ZrH2Cl2", "ωB97M-V": 10.9}]}]}